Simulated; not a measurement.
{"formula": "YCoRh2C", "space_group": "P4/mmm", "property": "optical response and colour of a metal", "method": {"name": "r²SCAN", "program": "dft", "known_error": "In our tests on 21 metals, its reflectance near 633 nm missed the measured one by 4 percentage points in the median, but by 19 to 28 in copper, TiN and AuAl₂, and in an earlier test by 38 in VN."}, "notes": ["The spectrum is that of independent particles, without local fields or spin–orbit coupling. The free electrons' damping isn't calculated, but taken as 0.1 eV. The transitions between bands are smeared by 0.1 eV, and their lifetimes, which would smooth peaks and dips, are left out.", "A reflectance is a flat surface's at normal incidence, and the colour is that of its mirror reflection in daylight. They and ε are means over polarisations. The film is free-standing and has that mean ε, and the sunlight is AM1.5G. The sphere is far smaller than the wavelength, and a value for a range is a mean over photon energy.", "These are the figures of the magnetic order that is given, and can change much with that order. The plasma energy and colour can be far off if the moments are false.", "The lowest plasmon is taken as the first energy at which ε₁ rises through zero with an ε₂ under 2, or under 5 if that zero is sharp. The strongest peak of energy loss can lie far higher. Over 8 eV ε₁ often grazes zero, so the plasmon can be many eV wide, and another zero could have counted. Its energy hasn't been tested against measurement.", "The remaining notes are on the crystal's structure and ground state.", "r²SCAN puts the magnetic metals Cr, Fe and Co too low in energy beside many of their compounds, so one that has been made can seem unstable, most of all where that element is among its competing phases.", "r²SCAN can give a metal moments that are too large, or that the real one lacks, and can choose the wrong order."], "values": {"unscreened_plasma_energy_of_free_electrons_eV": 1.76, "least_unscreened_plasma_energy_over_polarisations_eV": 1.62, "polarisation_of_plasmon_and_onset": "across c", "lowest_plasmon_eV": 11.72, "interband_onset_eV": null, "reflectance_percent": {"450 nm": 49, "550 nm": 50, "633 nm": 51, "650 nm": 52}, "permittivity_at_633_nm": {"ε1": 6.0, "ε2": 21}, "interband_ε2": {"0.5 eV": 44, "0.75 eV": 36, "1 eV": 34, "1.25 eV": 25, "1.5 eV": 20, "2 eV": 21, "3 eV": 13, "5 eV": 10}, "colour_CIELAB": {"L*": 76, "a*": -1, "b*": 1, "C*": 2}, "sunlight_absorbed_by_an_opaque_piece_percent": 48, "daylight_through_a_10_nm_film_percent": 22, "width_of_hyperbolic_range_eV": 0.0, "absorption_of_a_small_sphere_in_water_um2_per_um3": {"400 to 700 nm": 13, "700 to 1350 nm": 4.6}, "mean_interband_ε2_from_800_to_2500_nm": 31}, "structure": {"cell": {"a": 4.179, "c": 3.885}, "sites": [["Y", "1a", 0, 0, 0], ["Co", "1c", 0.5, 0.5, 0], ["Rh", "2e", 0, 0.5, 0.5], ["C", "1d", 0.5, 0.5, 0.5]], "relaxed_in": "r²SCAN", "starting_structure": "a calculated one from the Alexandria database"}, "ground_state": {"method": "r²SCAN", "program": "dft", "energy_above_hull_meV_per_atom": 129, "magnetic_order": "antiferromagnetic"}, "notes_on_the_results": {"notes": ["The free electrons' plasma energy is 1.76 eV (1.8 across c and 1.6 along c). The plasmon is given for light polarised across c, where the crystal conducts best. That polarisation's ε₁ first rises through zero at 0.17 eV, but with an ε₂ of 152 that is too damped to count as a plasmon. The lowest zero that is sharp, or has little loss, is the plasmon at 11.72 eV. By axis, the lowest plasmons are: none under 8 eV (a zero at 0.17 eV is too damped) across c and 7.63 eV (a zero at 0.17 eV is too damped) along c.", "For light polarised across c, the ε₂ of the transitions between bands is already over 1 at 0.3 eV, the lowest energy that is looked at, so no onset is given. A clear window, in which it stays under 1 just above the plasmon, is looked for only where the plasmon lies under 5 eV.", "At 633 nm, depending on the polarisation, it reflects 50% across c and 52% along c, a contrast of 2 points.", "The absorption of a small sphere of it in water has no strong, clear peak between 0.5 and 5 eV, but rises to 49 μm² per μm³ by 5 eV. The sphere's plasmon needs ε₁ near −3.5 and a small ε₂.", "From 4.48 eV to 6.00 eV, ε₁ is negative for one polarisation and positive for another, and that is the widest of several such stretches. But to count as hyperbolic it has to be larger in size than ε₂ in both, and no such range is 0.05 eV wide. Within that stretch it comes nearest at 5.80 eV, where ε is −1.4 + 6.5i across c and 1.6 + 8.5i along c."]}, "run_times": {"this_property": ["r²SCAN single point with independent-particle optics (10 atoms, 9×9×9 k-mesh, 151 bands, k·p interpolation between the k-points, spin-polarised): 2.7 min on 16 vCPUs (Intel Xeon)."]}}